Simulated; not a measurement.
{"formula": "Nb3NiRu2", "space_group": "Cmmm", "property": "orbital make-up of the electronic states", "method": {"name": "r²SCAN, with Löwdin's projections of the states", "program": "our DFT code", "known_error": "In our tests on 61 crystals, our DFT code and VASP agreed within 0.05 eV on a centre and 1 point on a share nine times in ten, but another choice of orbitals often changes a share by 10 to 60% of itself, and typically moves a centre by 0.1 eV, or by 0.3 for an early metal's d and 0.7 for a metal's p."}, "notes": ["Our DFT code projects the states on free atoms' orbitals, made orthogonal by Löwdin's method, and our own script averages over energy, so counts and shares are approximate.", "A shell's centre is the mean energy of the middle 80% of its filled states, over all its element's atoms, and its marks are the means around their 10% and 90% points. Its count includes its share of the bonds, so a formally empty shell has one too.", "Energies are from the Fermi level, and states are counted down to −12 eV, or −17 for Nb 4d. A shell may have gaps between its marks, so its centre is a mean and needn't be a level. Weight in a distant band can pull a mark far out, and the centre too.", "Densities of states are of both spins, and are converged to about 5%, except beside narrow peaks and in dips. Those at the Fermi level are averaged over about 0.1 eV, so beside a steep edge they take in its tail.", "The rest of the states lies in shells that aren't named, such as most elements' outer s, or in no orbital, as between the atoms. Most metals' empty p shells aren't projected on, so their neighbours' counts and shares take in part of that weight."], "structure": {"cell": {"a": 4.329, "b": 13.334, "c": 6.36}, "sites": [["Nb", "4k", 0, 0, 0.2579], ["Nb", "8n", 0, 0.3226, 0.2336], ["Ni", "4i", 0, 0.1375, 0], ["Ru", "2b", 0.5, 0, 0], ["Ru", "2c", 0.5, 0, 0.5], ["Ru", "4j", 0, 0.1663, 0.5]], "relaxed_in": "r²SCAN", "starting_structure": "a calculated one from the Alexandria database"}, "values": {"filled_shells": {"Nb 4d": {"electrons_per_atom": 4.1, "centre_eV": -2.99, "lower_mark_eV": -5.1, "upper_mark_eV": -0.6}, "Ni 3d": {"electrons_per_atom": 8.8, "centre_eV": -2.48, "lower_mark_eV": -3.9, "upper_mark_eV": -1.0}, "Ru 4d": {"electrons_per_atom": 7.3, "centre_eV": -3.29, "lower_mark_eV": -4.9, "upper_mark_eV": -1.5}}, "states_at_the_fermi_level_per_eV_per_atom": 0.5, "mean_states_per_eV_per_atom_in_ranges_from_the_fermi_level": {"−1.5 to 0 eV": 0.72, "−0.3 to 0 eV": 0.67, "0 to 0.3 eV": 0.69, "0 to 1.5 eV": 1.22}, "shares_at_the_fermi_level_percent": {"Nb 4d": 54, "Ru 4d": 23, "Ni 3d": 11, "the rest": 12}, "states_at_the_fermi_level_per_eV_per_atom_of_its_element": {"Nb 4d": 0.55, "Ni 3d": 0.34, "Ru 4d": 0.35}}, "ground_state": {"method": "r²SCAN", "program": "our DFT code", "energy_above_hull_meV_per_atom": 83, "magnetic_order": "none"}, "notes_on_the_results": {"notes": ["Within 1.5 eV of the Fermi level the density of states, per eV and atom and averaged over about 0.1 eV, is highest (1.63) at +0.90 eV. Within 1.5 eV of the Fermi level it is lowest (0.49) at −0.05 eV."]}, "run_times": {"this_property": ["Our DFT code, r²SCAN single point with density of states (12 atoms, 486 k-points, 2,816-point k-mesh for the density of states): 1.7 min on 16 vCPUs (Intel Xeon)."]}}